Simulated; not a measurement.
{"formula": "C8H5CoKO5", "space_group": "C2/c", "property": "effective masses", "method": {"name": "r²SCAN+rVV10 without spin–orbit coupling or phonons, as the bare bands' conductivity masses, averaged over each edge's carriers at 300 K", "program": "The DFT code and BoltzTraP2 26.3.1"}, "notes": ["The layers lie in the bc plane.", "A carrier's mass is the harmonic mean over directions.", "The distance to the next band is the least at one k-point, among the states within 0.1 eV of the edge.", "A density-of-states mass is that of one band with both spins which would hold as many carriers.", "The moments are held in their order, which a real crystal may have lost at 300 K. Another order, even of nearly the same energy, can halve or double a heavy mass.", "Values are capped at 50 mₑ. A heavier mass is only rough, and the interpolation's noise can make it far too light.", "Coordinates of k are in the reciprocal axes of the conventional cell.", "The remaining notes are on the crystal's structure and ground state.", "Without a U, the gap in r²SCAN+rVV10 of a compound with moments on an open d shell can be several times too narrow.", "r²SCAN+rVV10 can choose the wrong magnetic order, or give one to a crystal that really has none."], "caution": "Some of these results are doubtful; see the notes after them.", "structure": {"cell": {"a": 20.344, "b": 6.419, "c": 13.196, "beta": 95.32}, "sites": [["K", "8f", 0.0633, 0.5064, 0.387], ["Co", "4a", 0, 0, 0], ["Co", "4e", 0, 0.0763, 0.25], ["H", "8f", 0.0877, 0.015, 0.3817], ["H", "8f", 0.1813, 0.0761, 0.9124], ["H", "8f", 0.1879, 0.2911, 0.3548], ["H", "8f", 0.2034, 0.0604, 0.6795], ["H", "8f", 0.219, 0.2024, 0.0762], ["C", "8f", 0.0848, 0.2456, 0.6535], ["C", "8f", 0.0962, 0.3062, 0.1201], ["C", "8f", 0.1509, 0.3443, 0.6461], ["C", "8f", 0.1554, 0.4455, 0.1194], ["C", "8f", 0.2075, 0.2214, 0.6564], ["C", "8f", 0.2159, 0.3647, 0.0976], ["C", "8f", 0.228, 0.0105, 0.8948], ["C", "8f", 0.232, 0.1954, 0.3638], ["O", "8f", 0.0419, 0.2742, 0.579], ["O", "8f", 0.0481, 0.0947, 0.3869], ["O", "8f", 0.0634, 0.3196, 0.1969], ["O", "8f", 0.0771, 0.1363, 0.7305], ["O", "8f", 0.0843, 0.1871, 0.0448]], "relaxed_in": "r²SCAN+rVV10", "starting_structure": "a measured one from the Crystallography Open Database"}, "values": {"electron_mass_mₑ": 15, "electron_masses_by_direction_mₑ": {"at 9° from a": 10, "at 9° from the normal to the ab plane": 15, "along b": 25}, "electron_mass_within_layers_mₑ": 19, "electron_density_of_states_mass_mₑ": 7.1, "effective_density_of_conduction_states_at_300_K_per_cm3": 4.8e+20, "conduction_bottom_at": "near k = (1, 0.19, 0)", "distance_to_the_next_conduction_band_of_its_spin_eV": 0.0, "distance_to_the_conduction_bottom_of_the_other_spin_eV": 0.03, "hole_mass_mₑ": 8.7, "hole_masses_by_direction_mₑ": {"along c": 3.0, "along b": "over 50", "normal to the bc plane": "over 50"}, "hole_mass_within_layers_mₑ": 5.9, "hole_density_of_states_mass_mₑ": 6.9, "effective_density_of_valence_states_at_300_K_per_cm3": 4.5e+20, "valence_top_at": "zone-boundary point k = (0.5, 0.5, 0)", "distance_to_the_next_valence_band_of_its_spin_eV": 0.0, "distance_to_the_valence_top_of_the_other_spin_eV": 0.13}, "ground_state": {"method": "r²SCAN+rVV10", "program": "dft", "energy_above_hull_meV_per_atom": 154, "magnetic_order": "ferrimagnetic"}, "notes_on_the_results": {"notes": ["Holes, whose edge lies at the zone-boundary point k = (0.5, 0.5, 0): 3.01 mₑ along c, 170 along b and over 220 normal to the bc plane, with a harmonic mean of 8.74. Within the layers the mass runs from 3.01 mₑ along c to 170 along b, with a harmonic mean of 5.91, or 5.67 with the heavier counted as 50. Their density-of-states mass, that of one band with both spins which would hold as many carriers as all their valleys do, is 6.87 mₑ. At the edge's own wavevector, the next band of its spin lies 0.19 eV lower. Among the states within 0.1 eV of the edge, that vertical distance falls to zero. The other spin's edge lies about 0.13 eV lower.", "The gap of these bands, 1.47 eV, is well under HSE06's, 3.34, but HSE06 can overstate the gaps of such compounds, so either may be the nearer.", "A check of the slopes at some points suggests that the interpolation makes the holes about 12% too heavy.", "The remaining notes are on the crystal's structure and ground state.", "Its opposed Co moments are equal, as in an antiferromagnet, and it counts as ferrimagnetic only because no symmetry relates their sites."], "on_the_method": {"known_error": "We have no test on magnets or on bands as narrow as its electrons' and holes', whose masses depend strongly on the functional, and whose real carriers often hop as small polarons."}}, "run_times": {"this_property": ["r²SCAN+rVV10 single point with band energies, 6 runs (80 atoms, 48 k-points, spin-polarised): from 74 s (bands at 2 k-points) to 5.7 min (bands at 320 k-points) on 16 vCPUs (AMD EPYC), summing to 20 min.", "BoltzTraP2, band interpolation and Boltzmann transport (80 atoms, 20 bands, 286 irreducible k-points): 6 s on 4 vCPUs (AMD EPYC).", "Together these used 5.3 vCPU-hours."]}}